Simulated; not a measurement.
{"formula": "Y8NTe4Se3", "space_group": "R-3m", "property": "Bader charges", "method": {"name": "r²SCAN+rVV10, with Bader's analysis of the density", "program": "our DFT code", "known_error": "In our tests on over 100 crystals, our DFT code's and VASP's mean charges of an element differed by 0.01 e in the median, and by about 0.3 e at most, in perchlorates, where our DFT code's match a calculation with all the electrons."}, "notes": ["Sites are numbered by element in the order of the structure's list, and are given only where an element's atoms differ by 0.05 e or more.", "A Bader charge is not an oxidation state: in a salt it's usually smaller, and in an alloy it also counts how the atoms share the space.", "Our own script averages the atoms' charges, and gives any maximum of the density on a bond between two like atoms of a non-metal or metalloid to those atoms.", "Electrons between the atoms, as in an electride, count as an atom's unless the density has a maximum there.", "The values leave out spin–orbit coupling."], "values": {"mean_charges_e": {"Y": 1.64, "N": -2.23, "Te": -1.44, "Se": -1.69}, "charges_of_unlike_sites_e": {"Y1": 1.69, "Y2": 1.62, "Te1": -1.36, "Te2": -1.47}, "mean_basin_volumes_Å3": {"Y": 16.5, "N": 19.5, "Te": 39.3, "Se": 30.9}}, "structure": {"cell": {"a": 8.184, "c": 20.764}, "sites": [["Y", "6c", 0, 0, 0.2607], ["Y", "18h", 0.148, 0.852, 0.0663], ["N", "3a", 0, 0, 0], ["Te", "3b", 0, 0, 0.5], ["Te", "9d", 0.5, 0, 0.5], ["Se", "9e", 0.5, 0, 0]], "relaxed_in": "r²SCAN+rVV10", "starting_structure": "a calculated one from the Alexandria database"}, "ground_state": {"method": "r²SCAN+rVV10", "program": "our DFT code", "energy_above_hull_meV_per_atom": 85, "magnetic_order": "none"}, "run_times": {"this_property": ["Our DFT code, r²SCAN+rVV10 single point with Bader charges (16 atoms, 8×8×8 k-mesh): 48 s on 16 vCPUs (Intel Xeon)."]}}